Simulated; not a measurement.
{"formula": "Am2(CN2)3", "space_group": "C2/m", "property": "Bader charges", "method": {"name": "r²SCAN, with Bader's analysis of the density", "program": "our DFT code", "known_error": "In our tests on over 100 crystals, our DFT code's and VASP's mean charges of an element differed by 0.01 e in the median, and by about 0.3 e at most, in perchlorates, where our DFT code's match a calculation with all the electrons."}, "notes": ["A Bader charge is not an oxidation state: in a salt it's usually smaller, and in an alloy it also counts how the atoms share the space.", "Our own script averages the atoms' charges, and gives any maximum of the density on a bond between two like atoms of a non-metal or metalloid to those atoms.", "Electrons between the atoms, as in an electride, count as an atom's unless the density has a maximum there.", "The values leave out spin–orbit coupling.", "The remaining notes are on the crystal's structure and ground state.", "Nearly all the compounds of Am from which the hull is built are copies of like elements' compounds, so a missing competing phase is likelier than usual.", "A partly filled 5f shell has several states in r²SCAN, and a calculation can end in one that is up to 0.1 eV per atom above the lowest, with another gap and another ranking of the magnetic orders. In our tests, r²SCAN's volumes for metals with moments on americium ran from 4 to 15% too large. In our tests against measurement, r²SCAN bound trivalent americium too weakly, by about 0.8 eV for each Am atom, and tetravalent by 0.4. So it can make americium divalent where it really isn't.", "The ground state's moments on americium are the spins alone, without the orbital moments that spin–orbit coupling brings. In trivalent americium, the usual kind, the orbital moment cancels the spin, so americium may really have no moment.", "DFT can miss strong correlation in the 5f bands of americium, so the real states at the Fermi level may be quite different.", "Without a U, r²SCAN can turn an insulating salt or complex with moments into a metal.", "r²SCAN can give a metal moments that are too large, or that the real one lacks, and can choose the wrong order."], "caution": "The crystal's structure or ground state is in some doubt; see the notes after the results.", "structure": {"cell": {"a": 14.646, "b": 3.943, "c": 5.294, "beta": 95.89}, "sites": [["Am", "4i", 0.1353, 0, 0.5649], ["C", "2a", 0, 0, 0], ["C", "4i", 0.3299, 0, 0.9167], ["N", "4i", 0.0096, 0, 0.2324], ["N", "4i", 0.3125, 0, 0.6822], ["N", "4i", 0.3441, 0, 0.1461]], "relaxed_in": "r²SCAN", "starting_structure": "a guess, made by putting other elements into another crystal's structure, with its cell estimated from like compounds, by learned potentials and a fit to DFT's volumes"}, "values": {"mean_charges_e": {"Am": 2.09, "C": 1.77, "N": -1.58}, "mean_basin_volumes_Å3": {"Am": 18.6, "C": 6.2, "N": 16.0}}, "ground_state": {"method": "r²SCAN", "program": "our DFT code", "energy_above_hull_meV_per_atom": 0, "magnetic_order": "ferromagnetic", "kind_of_order_is_decided_in_this_method": false}, "notes_on_the_results": {"notes": ["The remaining notes are on the crystal's structure and ground state.", "The magnetic order is undecided, since the lowest states are too close to rank with confidence.", "Spin–orbit coupling takes the ground state's density of states at the Fermi level from 0.11 to 0.35 per eV per atom."]}, "run_times": {"this_property": ["Our DFT code, r²SCAN single point with Bader charges (11 atoms, 640 k-points, spin-polarised): 36 s on 16 vCPUs (Intel Xeon)."]}}